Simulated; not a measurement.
{"formula": "Bi2P4O13", "space_group": "C2/c", "property": "point defect", "of": {"defect": "Cl on O's site", "site": ["O", "8f", 0.112, 0.4926, 0.3935]}, "method": {"name": "r²SCAN supercell at one k-point, searched from several starting structures in PBEsol, corrected for its size, and set against HSE06's band edges", "program": "VASP 6.6.1, with our DFT code for the band edges and the permittivity, and pydefect 0.10.1 for the correction"}, "notes": ["A charge more negative than −1 would be unusual for this defect, and isn't counted. Its last electrons may be trapped on the host's atoms beside it. Whether a charge more negative than −1 is stable isn't known, since that turns on an energy that this method can't give.", "The remaining notes are on the crystal's structure and ground state.", "With spin–orbit coupling a gap in r²SCAN is usually too narrow, so it needn't be nearer the real one than the gap without."], "caution": "Some of these results are doubtful; see the notes after them.", "values": {"host_band_gap_eV": 6.33, "stable_charges": [1, -1], "further_charges_may_be_stable": true, "transition_levels": [{"charges": "+1/-1", "above_valence_band_eV": 3.74, "below_conduction_band_eV": 2.6}], "formation_energy_with_fermi_level_at_valence_band_top_eV": {"+1": -1.88, "0": 2.73, "-1": 5.59}, "formation_energy_with_fermi_level_in_mid_gap_eV": 1.29, "growth_for_these_energies": {"favours_the_defect": "most", "chemical_potentials_from_elements_at_0_K_eV": {"Cl": -1.38, "O": -3.08}, "in_equilibrium_with": ["elemental P", "solid BiP₃O₉ from the Materials Project", "solid BiCl₃ from our own calculations"]}}, "structure": {"cell": {"a": 12.035, "b": 6.906, "c": 13.291, "beta": 106.4}, "sites": [["Bi", "8f", 0.1963, -0.0003, 0.0597], ["P", "8f", 0.0105, 0.3569, 0.3632], ["P", "8f", 0.2303, 0.4942, 0.1592], ["O", "4e", 0, 0.267, 0.25], ["O", "8f", 0.0018, 0.1941, 0.4343], ["O", "8f", 0.0966, 0.4994, 0.1569], ["O", "8f", 0.112, 0.4926, 0.3935], ["O", "8f", 0.1999, 0.0061, 0.7272], ["O", "8f", 0.2476, 0.1802, 0.9025], ["O", "8f", 0.249, 0.3276, 0.5988]], "relaxed_in": "r²SCAN", "starting_structure": "a measured one from the Crystallography Open Database"}, "ground_state": {"method": "r²SCAN", "program": "our DFT code", "energy_above_hull_meV_per_atom": 0, "magnetic_order": "none"}, "notes_on_the_results": {"notes": ["Charges from +1 to −3 were calculated, in a supercell of 114 atoms whose images lie 12.0 Å apart. There, at one mean-value k-point, away from Γ, VASP relaxed 20 defect structures with PBEsol, and then, with r²SCAN, the best at each charge that the defect held. A relaxation stops, often at its first step in the second functional, once it is predicted to gain under 4 meV more in the first or 8 meV in the second, and that gain is counted. One that runs out of steps may have up to 50 meV left. The size correction (after Kumagai and Oba) uses a static permittivity of 10.0 to 17.5 by axis. Of three sites it is on the one that is lowest at a charge of +1, by 0.11 and 0.94 eV in PBEsol. Its other charges were started only there, and on another site its levels may differ. Of the seven sites that O has, only three were calculated.", "Aligned by the mean electrostatic potential, HSE06's valence-band top lies 0.78 eV below r²SCAN's, and its conduction-band bottom 0.23 eV above r²SCAN's, whose gap is 5.32 eV with the supercell's settings. These values leave out spin–orbit coupling, which narrows the ground state's gap by 1.00 eV. Unless it is said below, a deep level stays put while those edges move, so its depth changes by that edge's shift.", "The level (+1/−1) takes more than one electron at once (negative U), and there the charge 0 lies 0.87 eV higher.", "At a charge of +1, it has 1 P at 2.00 Å, where O had 1 P at 1.50 Å and 1 Bi at 2.21 Å (of which 1 Bi is now 2.91 Å away), and lies 0.6 Å off the site. At a charge of −1, it has 2 Bi at 2.72 to 3.04 Å, 6 O at 2.80 to 3.30 Å and 2 P at 3.28 to 3.31 Å, where O had 1 P at 1.50 Å, 1 Bi at 2.21 Å and 2 O at 2.41 to 2.77 Å, and lies 2.2 Å off the site, and one Bi atom has moved 0.9 Å towards the defect's site. At a charge of −2, with one unpaired electron and 79% of the atoms' spin on one Bi, it has 2 Bi at 2.78 to 2.93 Å and 6 O at 2.94 to 3.34 Å, where O had 1 P at 1.50 Å, 1 Bi at 2.21 Å and 2 O at 2.41 to 2.77 Å (of which 1 Bi is now 3.80 Å away and 1 P is now 3.49 Å away), and lies 2.6 Å off the site. At a charge of −3, it has 2 Bi at 2.73 to 3.02 Å, 5 O at 2.95 to 3.26 Å and 1 P at 3.17 Å, where O had 1 P at 1.50 Å, 1 Bi at 2.21 Å and 1 O at 2.77 Å (of which 1 Bi is now 3.77 Å away), and lies 2.6 Å off the site, and one O atom has moved 0.9 Å away from the defect's site.", "The following capture's numbers are only for information, and aren't settled, since the energy of one of its two charges isn't. At a charge of −2 the defect can capture a hole from the valence-band top, which frees 4.95 eV. The atoms then move, by 10.9 amu^½ Å in mass-weighted distance, and give 1.14 eV to phonons, so the emission peaks at 3.81 eV. Of that relaxation, 0.39 eV is the correction for the cell's size, mostly for the ions' polarisation beyond it. The motion and its forces are only those within the cell. By the forces that set off that motion, the phonons' mean energy is 65 meV, and so the Huang–Rhys factor is 17. That makes the band 0.64 eV wide at half its height in the cold, and 0.69 eV at 300 K. The two states' parabolas cross 3.2 eV up, which is the classical barrier to capture without light. Any error in HSE06's gap passes into these energies.", "These numbers aren't settled, and are only for information. With the Fermi level at the valence-band top, the formation energy came out at 10.54 eV at a charge of −2 and 16.67 eV at −3. Counted from the valence-band top, the runs put the level (−1/−2) at 4.95 eV and the level (−2/−3) at 6.13 eV.", "Cl₂ and O₂ are taken as no richer than at 1000 K and 1 bar, and all else is at 0 K. With the Fermi level less than 1.88 eV above the valence-band top, or less than 0.74 eV below the conduction-band bottom, its energy is below zero, so it would form until it had pushed the Fermi level back. The supercell's shape and volume were held, and the strain around this Cl reaches its images, so the formation energies may be too high or too low.", "At a charge of −1, −2 and −3 it has moved so far that it is really an interstitial beside a vacancy. Only the nearest neighbours are listed, so longer bonds may be left out. In such a compound of Bi, HSE06's gap may be too wide as well as too narrow, and the levels' depths err with it. The edges' error also passes into the formation energies of charged states, and of those with a shallow or localised carrier.", "The remaining notes are on the crystal's structure and ground state.", "Without spin–orbit coupling, a wide gap in r²SCAN of an oxide of Bi is typically within about 10% of the measured edge of absorption."], "on_the_method": {"known_error": "Twenty donors' levels were 0.15 eV from measured ones on average, but the seven deeper than 0.1 eV were 0.4 off and the worst 1.4; formation energies were 0.5 eV off for Schottky and Frenkel pairs, nearly all in halides, and a like calculation of neutral oxygen vacancies was 0.8 eV off."}}, "run_times": {"this_property": ["Our DFT code, r²SCAN single point (38 atoms, 24 k-points): 23 s on 4 vCPUs (AMD EPYC).", "Our DFT code, r²SCAN single point (38 atoms, 72 k-points): 15 s on 16 vCPUs (AMD EPYC).", "Our DFT code, HSE06 single point with band energies (38 atoms, 15 k-points, bands at 5 k-points): 4.8 min on 16 vCPUs (AMD EPYC).", "Our DFT code, r²SCAN single point with band energies (38 atoms, 50 k-points, bands at 4 k-points): 34 s on 4 vCPUs (Intel Xeon 6975P-C).", "Our DFT code, r²SCAN DFPT Γ-point phonons, permittivity and Born charges with their ground state (38 atoms, 24 k-points, further k-points of its own for the field's response): 2.4 min on 16 vCPUs (AMD EPYC).", "pydefect, finite-size charge corrections, 24 runs: 2 to 4 s each on 4 vCPUs, summing to 60 s.", "Its runs, timed or not, include those on the perfect crystal, and any on an element, but not those behind its hull of competing phases."]}}